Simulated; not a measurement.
{"formula": "CrSO4", "space_group": "Cmcm", "property": "relaxed structure and formation energy", "method": {"name": "r²SCAN+U (U = 1 eV on Cr)", "program": "dft", "known_error": "On oxides and halides with a U in our tests, it missed measured formation enthalpies by 0.03 eV per atom and volumes by 1% on average. Its competing phases and elements may have used any of our builds. Put on one zero, their energies agreed within 0.13 meV per atom in nine of ten, but about one magnetic run in fifty ended in another state."}, "notes": ["A learned potential took the relaxation's first steps, and DFT finished it. No distortion of lower symmetry was looked for, except any that an order of spins or orbitals brings, so the crystal may be unstable against one.", "The hull is built from a list of measured and predicted phases of these elements, in the same method. Most of those were relaxed by a learned potential and then loosely by DFT, which in a few left the potential's cell as it was.", "The energies of the metals with a U, and of O₂, F₂ and Cl₂, each have a shift that is fitted to measured formation enthalpies.", "A label such as O1 counts that element's sites, in the structure's order.", "The formation energy is relative to Cr's fitted energy, orthorhombic S₈ and O₂'s fitted energy.", "The relaxed crystal is itself among the listed phases, one from the Materials Project.", "Its gap is called direct or indirect in the zone of the magnetic cell, which is twice as large as the crystal's primitive cell and folds its bands.", "In our tests on oxides, the gap in r²SCAN with a U missed measured ones by 0.5 eV on average, and was about as often too wide as too narrow.", "r²SCAN+U can choose the wrong magnetic order, or give one to a crystal that really has none."], "caution": "Some of these results are doubtful; see the notes after them.", "structure": {"cell": {"a": 5.327, "b": 7.965, "c": 6.819}, "sites": [["Cr", "4a", 0, 0, 0], ["S", "4c", 0, 0.3466, 0.25], ["O", "8f", 0, 0.2446, 0.0705], ["O", "8g", 0.2279, 0.4549, 0.25]], "relaxed_in": "r²SCAN+U (U = 1 eV on Cr)", "before_relaxation": {"source": "a calculated one from the Open Quantum Materials Database", "space_group": "Cmcm", "cell": {"a": 5.304, "b": 7.866, "c": 6.76}, "sites": [["Cr", "4a", 0, 0, 0], ["S", "4c", 0, 0.3549, 0.25], ["O", "8f", 0, 0.2531, 0.0673], ["O", "8g", 0.2288, 0.4656, 0.25]]}}, "values": {"formation_energy_eV_per_atom": -1.701, "energy_above_hull_meV_per_atom": 150, "band_gap_eV": 1.13, "gap_is_direct": true, "least_direct_gap_eV": 1.13, "density_g_per_cm3": 3.4, "volume_Å3_per_atom": 12.05, "magnetic_order": "antiferromagnetic", "kind_of_order_is_decided_in_this_method": true, "net_moment_μB_per_formula_unit": 0.0, "dimensions_of_bonding": 3, "is_polar": false, "nearest_neighbours_Å": {"S–O": 1.47, "Cr–O": 2.01}, "neighbours": {"Cr": "6 O (2 at 2.01 and 4 at 2.27 Å, the nearest two 180° apart) [CrO₆ octahedron, uneven bonds, angles 80 to 100°]", "S": "4 O (2 at 1.47 and 2 at 1.49 Å)", "O1": "1 S at 1.47 Å and 1 Cr at 2.01 Å (S–O–Cr 137°)", "O2": "1 S at 1.49 Å and 2 Cr at 2.27 Å"}, "shortest_distances_of_other_pairs_Å": {"Cr–Cr": 3.41}, "lowest_mixture_of_other_formulas": [{"formula": "Cr2(SO4)3", "space_group": "R-3", "share_of_atoms": 0.787, "formation_energy_eV_per_atom": -1.794}, {"formula": "Cr2O3", "space_group": "R-3c", "share_of_atoms": 0.185, "formation_energy_eV_per_atom": -2.375, "structure_is_from": "the Materials Project"}, {"formula": "S", "share_of_atoms": 0.028}], "energy_above_that_mixture_meV_per_atom": 150}, "notes_on_the_results": {"notes": ["Through its 6 O, Cr shares edges with 2 Cr, and corners with 6 S. Through its 4 O, S shares corners with 6 Cr.", "Another structure of this formula, one from the Materials Project in space group Pnma, lies 18 meV per atom below the crystal. That structure has a formation energy of −1.720 eV per atom and 12.3 Å³ per atom, and is listed with 24 atoms in its primitive cell. On its own mesh of k-points, that structure's gap is 1.9 eV in r²SCAN+U (a full calculation may find another magnetic order, and a gap that differs by about 1 eV).", "In rougher runs, whose k-points may differ, another magnetic order lies only 0.2 meV per Cr above the one that is given, and has a gap in r²SCAN+U that is about 0.5 eV wider.", "Occupations of the d shells' natural orbitals, out of 1 for each spin, with U = 1 eV on Cr: Cr, majority 0.99, 0.98 × 2, 0.97, 0.18 and minority 0.13, 0.08, 0.04 × 2, 0.02.", "The electrons with a U may settle in several states, and this is the lowest that a search found in this cell."]}, "run_times": {"relaxation_and_ground_state": ["The learned potential PET-OMat, first guess at the structure, which DFT may not use (12 atoms): 11 s on 4 vCPUs (AMD EPYC).", "r²SCAN+U single point, 15 runs (spin-polarised): from 8 s (12 atoms, 60 k-points, light settings) to 39 s (24 atoms, 45 k-points, light settings) on 4 vCPUs, summing to 3.6 min.", "r²SCAN+U single point, 4 runs (24 atoms, spin-polarised): from 10 s (54 k-points, light settings) to 14 s (144 k-points) on 16 vCPUs (AMD EPYC), summing to 45 s.", "r²SCAN+U search for the lowest filling of the orbitals, 2 runs (spin-polarised, light settings): 9 s (24 atoms, 12 k-points) and 28 s (12 atoms, 3×3×3 k-mesh) on 4 vCPUs (AMD EPYC).", "r²SCAN+U relaxation (12 atoms, 60 k-points, spin-polarised, 7 steps): 23 s on 4 vCPUs (AMD EPYC).", "r²SCAN+U relaxation (24 atoms, 144 k-points, spin-polarised, 6 steps): 22 s on 16 vCPUs (AMD EPYC).", "r²SCAN+U single point with band energies, 2 runs (24 atoms, 144 k-points, spin-polarised): 13 s (bands at 4 k-points) and 21 s (bands at 72 k-points) on 16 vCPUs (AMD EPYC).", "Together these used 46 vCPU-minutes."]}}